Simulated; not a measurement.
{"material": "amorphous Al₀.₇Sm₀.₃O₁.₅ on GaN", "family": "amorphous insulators on GaN and silicon carbide", "design": {"channel": "GaN", "host": "Al", "guest": "Sm", "share": 0.3, "nitrogen": 0}, "what": "one periodic stack of amorphous Al₀.₇Sm₀.₃O₁.₅ and GaN(0001), with two interfaces", "formula": "Al35Ga120Sm15H18N120O84", "method": "Quenched from the melt with the learned potential PET-MAD, and partly relaxed in r²SCAN (our DFT code) with the channel's inner planes held. The barriers use this stack's line-up, HSE06 edges for the channel, and dielectric-dependent PBE0 edges for the vibrating glass. The channel is two mirrored halves, whose backs are capped with hydrogen and face each other across a gap.", "check_against_measurements": {"summary": "Barriers for holes were compared with 18 photoemission values from three groups, mostly of simple oxides on GaN. A change of insulator within one group's values was 0.63 eV off, against 1.03 eV for predicting no change, but among the metal oxides alone it was hardly better than predicting no change. Barriers for electrons failed the same check (1.6 eV off, no better than no change), and oxynitrides, the interface's own dipole and the other properties are unchecked.", "properties": {"barrier for holes": {"bar": "missed, with an error in a change of 0.63 eV, where 0.5 was allowed and predicting no change gives 1.03", "least_change_taken_as_resolved": "0.65 eV"}}, "failed": {"barrier for electrons": "an error in a change of 1.63 eV, against a bar of 0.50 and 1.60 for predicting no change"}}, "known_limit": "Against 12 measured cases on GaN and SiC, ten of this method's conduction edges were within about 0.8 eV, as often high as low. MgO's was about 3 eV too low, and that of an oxide of Al and Ti 1.5 eV too high. So a change in the barrier for electrons between insulators was no better than predicting none. Where our DFT code holds a lanthanide's 4f shell in the core, it uses pslibrary's PAW files with an added f projector. That projector was set by agreement with VASP, so a repeat in VASP isn't wholly independent.", "caveats": ["The learned potential treated Sm as Y. DFT has Sm with its 4f shell in the core, so the edges leave out any 4f levels.", "By our own rule, a cell is partly crystallised if its cations' strongest Bragg peak is over half a perfect crystal's. Glassy ones have 0.15 to 0.4 of it, and some lie between.", "The hybrid's gaps of these glasses can miss those of real films by about 2 eV either way. Silica's is 9.9 eV against a measured 8.9 (Afanas'ev and Stesmans, 2000), and MgO's barriers on GaN are 2.3 eV for holes and 0.1 for electrons, against a measured 1.2 and 2.8 (Supardan and colleagues, 2019)."], "against_photoemission": "This very pair wasn't compared. In the check's Al₂O₃ on GaN, the insulator's conduction edge over the channel's valence edge is 0.13 eV above the median of 3 series of measurements (whose values span 0.8 eV), and the barrier for holes is within 0.1 eV of the median of 2 series of measurements (whose values span 0.8 eV). This design may miss by another amount.", "quench_ps": 14.1, "partly_crystallised": false, "strongest_bragg_peak_of_the_cations": 0.214, "barriers_ev": {"electrons": 2.229, "holes": 1.2}, "r2scan_gap_at_one_k_point_ev": 1.908, "largest_force_left_ev_angstrom": 0.055, "structure_from_learned_potential": {"lattice_angstrom": [[9.567, 5.524, 0.0], [-9.567, 5.524, 0.0], [0.0, 0.0, 46.498]], "sites_fractional": [["Ga", 0.0056, 0.5017, 0.6007], ["Ga", 0.1674, 0.8409, 0.6044], ["Ga", 0.9935, 0.9988, 0.601], ["Ga", 0.1675, 0.3313, 0.6041], ["Ga", 0.3347, 0.668, 0.6019], ["Ga", 0.3384, 0.1737, 0.6052], ["Ga", 0.5007, 0.4977, 0.6027], ["Ga", 0.6636, 0.8318, 0.5997], ["Ga", 0.5006, 0.0055, 0.605], ["Ga", 0.6737, 0.3346, 0.602], ["Ga", 0.8363, 0.6641, 0.6032], ["Ga", 0.8273, 0.1637, 0.6027], ["N", 0.1702, 0.6732, 0.5898], ["N", 0.3349, 0.0056, 0.5903], ["N", 0.167, 0.166, 0.5907], ["N", 0.3329, 0.4984, 0.5893], ["N", 0.4971, 0.8369, 0.5895], ["N", 0.5061, 0.3354, 0.5897], ["N", 0.6689, 0.6649, 0.5895], ["N", 0.8283, 0.0003, 0.5875], ["N", 0.665, 0.1666, 0.5886], ["N", 0.8381, 0.5009, 0.5885], ["N", 0.9982, 0.833, 0.5893], ["N", 0.9997, 0.3297, 0.5901], ["Ga", 0.1675, 0.6685, 0.5474], ["Ga", 0.3339, 0.0011, 0.5483], ["Ga", 0.1675, 0.167, 0.5479], ["Ga", 0.3332, 0.4994, 0.5474], ["Ga", 0.4992, 0.8347, 0.5473], ["Ga", 0.5006, 0.3331, 0.5476], ["Ga", 0.6674, 0.6659, 0.5473], ["Ga", 0.8329, 0.0005, 0.5463], ["Ga", 0.666, 0.166, 0.5472], ["Ga", 0.8334, 0.5, 0.5469], ["Ga", 0.9999, 0.8328, 0.5474], ["Ga", 0.9998, 0.332, 0.5476], ["N", 0.0, 0.5, 0.5338], ["N", 0.1667, 0.8333, 0.5338], ["N", 0.0, 0.0, 0.5338], ["N", 0.1667, 0.3333, 0.5338], ["N", 0.3333, 0.6667, 0.5338], ["N", 0.3333, 0.1667, 0.5338], ["N", 0.5, 0.5, 0.5338], ["N", 0.6667, 0.8333, 0.5338], ["N", 0.5, 0.0, 0.5338], ["N", 0.6667, 0.3333, 0.5338], ["N", 0.8333, 0.6667, 0.5338], ["N", 0.8333, 0.1667, 0.5338], ["Ga", 0.0, 0.5, 0.4917], ["Ga", 0.1667, 0.8333, 0.4917], ["Ga", 0.0, 0.0, 0.4917], ["Ga", 0.1667, 0.3333, 0.4917], ["Ga", 0.3333, 0.6667, 0.4917], ["Ga", 0.3333, 0.1667, 0.4917], ["Ga", 0.5, 0.5, 0.4917], ["Ga", 0.6667, 0.8333, 0.4917], ["Ga", 0.5, 0.0, 0.4917], ["Ga", 0.6667, 0.3333, 0.4917], ["Ga", 0.8333, 0.6667, 0.4917], ["Ga", 0.8333, 0.1667, 0.4917], ["N", 0.1667, 0.6667, 0.4779], ["N", 0.3333, 1.0, 0.4779], ["N", 0.1667, 0.1667, 0.4779], ["N", 0.3333, 0.5, 0.4779], ["N", 0.5, 0.8333, 0.4779], ["N", 0.5, 0.3333, 0.4779], ["N", 0.6667, 0.6667, 0.4779], ["N", 0.8333, 1.0, 0.4779], ["N", 0.6667, 0.1667, 0.4779], ["N", 0.8333, 0.5, 0.4779], ["N", 0.0, 0.8333, 0.4779], ["N", 1.0, 0.3333, 0.4779], ["Ga", 0.1667, 0.6667, 0.4358], ["Ga", 0.3333, 1.0, 0.4358], ["Ga", 0.1667, 0.1667, 0.4358], ["Ga", 0.3333, 0.5, 0.4358], ["Ga", 0.5, 0.8333, 0.4358], ["Ga", 0.5, 0.3333, 0.4358], ["Ga", 0.6667, 0.6667, 0.4358], ["Ga", 0.8333, 1.0, 0.4358], ["Ga", 0.6667, 0.1667, 0.4358], ["Ga", 0.8333, 0.5, 0.4358], ["Ga", 0.0, 0.8333, 0.4358], ["Ga", 1.0, 0.3333, 0.4358], ["N", 0.0, 0.5, 0.4221], ["N", 0.1667, 0.8333, 0.4221], ["N", 0.0, 0.0, 0.4221], ["N", 0.1667, 0.3333, 0.4221], ["N", 0.3333, 0.6667, 0.4221], ["N", 0.3333, 0.1667, 0.4221], ["N", 0.5, 0.5, 0.4221], ["N", 0.6667, 0.8333, 0.4221], ["N", 0.5, 0.0, 0.4221], ["N", 0.6667, 0.3333, 0.4221], ["N", 0.8333, 0.6667, 0.4221], ["N", 0.8333, 0.1667, 0.4221], ["Ga", 0.0, 0.5, 0.38], ["Ga", 0.1667, 0.8333, 0.38], ["Ga", 0.0, 0.0, 0.38], ["Ga", 0.1667, 0.3333, 0.38], ["Ga", 0.3333, 0.6667, 0.38], ["Ga", 0.3333, 0.1667, 0.38], ["Ga", 0.5, 0.5, 0.38], ["Ga", 0.6667, 0.8333, 0.38], ["Ga", 0.5, 0.0, 0.38], ["Ga", 0.6667, 0.3333, 0.38], ["Ga", 0.8333, 0.6667, 0.38], ["Ga", 0.8333, 0.1667, 0.38], ["N", 0.1667, 0.6667, 0.3662], ["N", 0.3333, 1.0, 0.3662], ["N", 0.1667, 0.1667, 0.3662], ["N", 0.3333, 0.5, 0.3662], ["N", 0.5, 0.8333, 0.3662], ["N", 0.5, 0.3333, 0.3662], ["N", 0.6667, 0.6667, 0.3662], ["N", 0.8333, 1.0, 0.3662], ["N", 0.6667, 0.1667, 0.3662], ["N", 0.8333, 0.5, 0.3662], ["N", 0.0, 0.8333, 0.3662], ["N", 1.0, 0.3333, 0.3662], ["H", 0.3333, 1.0, 0.3443], ["H", 0.1667, 0.1667, 0.3443], ["H", 0.3333, 0.5, 0.3443], ["H", 0.5, 0.8333, 0.3443], ["H", 0.6667, 0.6667, 0.3443], ["H", 0.6667, 0.1667, 0.3443], ["H", 0.8333, 0.5, 0.3443], ["H", 0.0, 0.8333, 0.3443], ["H", 1.0, 0.3333, 0.3443], ["Ga", 0.0091, 0.5005, 0.9985], ["Ga", 0.1613, 0.8293, 0.9998], ["Ga", 0.0002, 0.9957, 0.0025], ["Ga", 0.1713, 0.3327, 0.0016], ["Ga", 0.335, 0.6767, 0.9994], ["Ga", 0.3392, 0.1597, 0.996], ["Ga", 0.4962, 0.4953, 0.9975], ["Ga", 0.6656, 0.8317, 0.0004], ["Ga", 0.5084, 0.0022, 0.9979], ["Ga", 0.6751, 0.3321, 0.9983], ["Ga", 0.8319, 0.6667, 0.0024], ["Ga", 0.8344, 0.1661, 0.0014], ["N", 0.1665, 0.6668, 0.0145], ["N", 0.3366, 0.9945, 0.0123], ["N", 0.173, 0.1639, 0.013], ["N", 0.3348, 0.5049, 0.0125], ["N", 0.5042, 0.8364, 0.0137], ["N", 0.504, 0.3313, 0.0116], ["N", 0.6602, 0.6619, 0.0135], ["N", 0.8322, 0.998, 0.0147], ["N", 0.6691, 0.1664, 0.0141], ["N", 0.8393, 0.5003, 0.0126], ["N", 0.9989, 0.8318, 0.0157], ["N", 0.0034, 0.3329, 0.0139], ["Ga", 0.1665, 0.6667, 0.0558], ["Ga", 0.3341, 0.9995, 0.0547], ["Ga", 0.1687, 0.1662, 0.0555], ["Ga", 0.3345, 0.5016, 0.0552], ["Ga", 0.5004, 0.8342, 0.0557], ["Ga", 0.5004, 0.3327, 0.0544], ["Ga", 0.6649, 0.6656, 0.0557], ["Ga", 0.8327, 0.9996, 0.0563], ["Ga", 0.6662, 0.1664, 0.0558], ["Ga", 0.8344, 0.4993, 0.0552], ["Ga", 0.0006, 0.8332, 0.0568], ["Ga", 0.0005, 0.334, 0.0559], ["N", 0.0, 0.5, 0.0696], ["N", 0.1667, 0.8333, 0.0696], ["N", 0.0, 0.0, 0.0696], ["N", 0.1667, 0.3333, 0.0696], ["N", 0.3333, 0.6667, 0.0696], ["N", 0.3333, 0.1667, 0.0696], ["N", 0.5, 0.5, 0.0696], ["N", 0.6667, 0.8333, 0.0696], ["N", 0.5, 0.0, 0.0696], ["N", 0.6667, 0.3333, 0.0696], ["N", 0.8333, 0.6667, 0.0696], ["N", 0.8333, 0.1667, 0.0696], ["Ga", 0.0, 0.5, 0.1117], ["Ga", 0.1667, 0.8333, 0.1117], ["Ga", 0.0, 0.0, 0.1117], ["Ga", 0.1667, 0.3333, 0.1117], ["Ga", 0.3333, 0.6667, 0.1117], ["Ga", 0.3333, 0.1667, 0.1117], ["Ga", 0.5, 0.5, 0.1117], ["Ga", 0.6667, 0.8333, 0.1117], ["Ga", 0.5, 0.0, 0.1117], ["Ga", 0.6667, 0.3333, 0.1117], ["Ga", 0.8333, 0.6667, 0.1117], ["Ga", 0.8333, 0.1667, 0.1117], ["N", 0.1667, 0.6667, 0.1255], ["N", 0.3333, 1.0, 0.1255], ["N", 0.1667, 0.1667, 0.1255], ["N", 0.3333, 0.5, 0.1255], ["N", 0.5, 0.8333, 0.1255], ["N", 0.5, 0.3333, 0.1255], ["N", 0.6667, 0.6667, 0.1255], ["N", 0.8333, 1.0, 0.1255], ["N", 0.6667, 0.1667, 0.1255], ["N", 0.8333, 0.5, 0.1255], ["N", 0.0, 0.8333, 0.1255], ["N", 1.0, 0.3333, 0.1255], ["Ga", 0.1667, 0.6667, 0.1676], ["Ga", 0.3333, 1.0, 0.1676], ["Ga", 0.1667, 0.1667, 0.1676], ["Ga", 0.3333, 0.5, 0.1676], ["Ga", 0.5, 0.8333, 0.1676], ["Ga", 0.5, 0.3333, 0.1676], ["Ga", 0.6667, 0.6667, 0.1676], ["Ga", 0.8333, 1.0, 0.1676], ["Ga", 0.6667, 0.1667, 0.1676], ["Ga", 0.8333, 0.5, 0.1676], ["Ga", 0.0, 0.8333, 0.1676], ["Ga", 1.0, 0.3333, 0.1676], ["N", 0.0, 0.5, 0.1813], ["N", 0.1667, 0.8333, 0.1813], ["N", 0.0, 0.0, 0.1813], ["N", 0.1667, 0.3333, 0.1813], ["N", 0.3333, 0.6667, 0.1813], ["N", 0.3333, 0.1667, 0.1813], ["N", 0.5, 0.5, 0.1813], ["N", 0.6667, 0.8333, 0.1813], ["N", 0.5, 0.0, 0.1813], ["N", 0.6667, 0.3333, 0.1813], ["N", 0.8333, 0.6667, 0.1813], ["N", 0.8333, 0.1667, 0.1813], ["Ga", 0.0, 0.5, 0.2234], ["Ga", 0.1667, 0.8333, 0.2234], ["Ga", 0.0, 0.0, 0.2234], ["Ga", 0.1667, 0.3333, 0.2234], ["Ga", 0.3333, 0.6667, 0.2234], ["Ga", 0.3333, 0.1667, 0.2234], ["Ga", 0.5, 0.5, 0.2234], ["Ga", 0.6667, 0.8333, 0.2234], ["Ga", 0.5, 0.0, 0.2234], ["Ga", 0.6667, 0.3333, 0.2234], ["Ga", 0.8333, 0.6667, 0.2234], ["Ga", 0.8333, 0.1667, 0.2234], ["N", 0.1667, 0.6667, 0.2372], ["N", 0.3333, 1.0, 0.2372], ["N", 0.1667, 0.1667, 0.2372], ["N", 0.3333, 0.5, 0.2372], ["N", 0.5, 0.8333, 0.2372], ["N", 0.5, 0.3333, 0.2372], ["N", 0.6667, 0.6667, 0.2372], ["N", 0.8333, 1.0, 0.2372], ["N", 0.6667, 0.1667, 0.2372], ["N", 0.8333, 0.5, 0.2372], ["N", 0.0, 0.8333, 0.2372], ["N", 1.0, 0.3333, 0.2372], ["H", 0.3333, 1.0, 0.2591], ["H", 0.1667, 0.1667, 0.2591], ["H", 0.3333, 0.5, 0.2591], ["H", 0.5, 0.8333, 0.2591], ["H", 0.6667, 0.6667, 0.2591], ["H", 0.6667, 0.1667, 0.2591], ["H", 0.8333, 0.5, 0.2591], ["H", 0.0, 0.8333, 0.2591], ["H", 1.0, 0.3333, 0.2591], ["Sm", 0.3261, 0.0298, 0.6721], ["O", 0.2853, 0.5281, 0.9192], ["Al", 0.1412, 0.1369, 0.7833], ["O", 0.7609, 0.9938, 0.7383], ["Sm", 0.5301, 0.3231, 0.932], ["Al", 0.5416, 0.5601, 0.7156], ["O", 0.7599, 0.1866, 0.6946], ["O", 0.7799, 0.1213, 0.6417], ["O", 0.216, 0.0545, 0.8047], ["O", 0.5206, 0.6752, 0.6917], ["O", 0.4699, 0.1014, 0.8447], ["O", 0.1557, 0.7027, 0.9144], ["O", 0.9884, 0.4662, 0.8467], ["Sm", 0.9952, 0.0288, 0.7226], ["O", 0.718, 0.2313, 0.746], ["O", 0.1528, 0.59, 0.802], ["Al", 0.8935, 0.154, 0.8949], ["O", 0.3408, 0.4911, 0.7358], ["O", 0.4564, 0.7347, 0.7928], ["Al", 0.3405, 0.3317, 0.733], ["O", 0.551, 0.8468, 0.8506], ["Al", 0.7314, 0.2013, 0.9363], ["O", 0.7466, 0.1946, 0.8521], ["Al", 0.8255, 0.0154, 0.775], ["O", 0.1381, 0.0635, 0.6825], ["Al", 0.7732, 0.6551, 0.8909], ["O", 0.5054, 0.0423, 0.644], ["O", 0.165, 0.8755, 0.6428], ["Sm", 0.9492, 0.6306, 0.9361], ["O", 0.7266, 0.0346, 0.912], ["O", 0.8522, 0.1739, 0.9613], ["O", 0.8339, 0.8034, 0.9116], ["Sm", 0.9511, 0.2624, 0.8272], ["O", 0.1599, 0.3068, 0.9614], ["O", 0.7245, 0.4985, 0.9109], ["O", 0.6662, 0.3867, 0.8425], ["O", 0.8265, 0.6911, 0.9636], ["O", 0.2542, 0.7158, 0.8631], ["O", 0.4992, 0.204, 0.7959], ["O", 0.0302, 0.2245, 0.6956], ["O", 0.3387, 0.6403, 0.6425], ["O", 0.6506, 0.7092, 0.7369], ["O", 0.2516, 0.8631, 0.7052], ["Al", 0.3822, 0.8582, 0.7242], ["Al", 0.6224, 0.517, 0.8362], ["O", 0.966, 0.9934, 0.9628], ["O", 0.1625, 0.2788, 0.8042], ["Al", 0.952, 0.3337, 0.7026], ["O", 0.1498, 0.5017, 0.6932], ["O", 0.8631, 0.6406, 0.6427], ["Al", 0.8268, 0.8349, 0.9474], ["O", 0.3632, 0.1345, 0.9575], ["Sm", 0.6916, 0.3897, 0.7231], ["Al", 0.2077, 0.6103, 0.9381], ["Al", 0.1756, 0.5063, 0.6567], ["O", 0.338, 0.7297, 0.9616], ["Al", 0.5822, 0.8798, 0.8143], ["Sm", 0.3102, 0.9273, 0.9351], ["O", 0.671, 0.8345, 0.9586], ["Al", 0.5048, 0.6606, 0.6552], ["O", 0.3221, 0.8875, 0.7918], ["Al", 0.1292, 0.7704, 0.876], ["O", 0.4617, 0.8433, 0.9094], ["O", 0.3136, 0.246, 0.8474], ["O", 0.9786, 0.0072, 0.7701], ["O", 0.3408, 0.3299, 0.6933], ["Al", 0.1728, 0.2362, 0.6747], ["Al", 0.3054, 0.3986, 0.937], ["Sm", 0.0397, 0.7001, 0.7355], ["Al", 0.6575, 0.836, 0.7121], ["O", 0.1689, 0.3454, 0.645], ["O", 0.2618, 0.489, 0.8476], ["Al", 0.1665, 0.5755, 0.84], ["O", 0.5452, 0.9097, 0.7062], ["O", 0.8787, 0.2982, 0.9094], ["Al", 0.376, 0.1602, 0.8254], ["Al", 0.1992, 0.5136, 0.7299], ["O", 0.7052, 0.3246, 0.9591], ["Al", 0.7902, 0.9762, 0.6544], ["O", 0.6321, 0.6131, 0.8672], ["O", 0.4719, 0.4779, 0.815], ["O", 0.0196, 0.3947, 0.7393], ["O", 0.0878, 0.7808, 0.8362], ["O", 0.4842, 0.0069, 0.7458], ["Sm", 0.9759, 0.8429, 0.6674], ["Al", 0.2971, 0.7181, 0.7841], ["Sm", 0.5575, 0.0241, 0.8759], ["O", 0.1262, 0.8234, 0.9612], ["Al", 0.4795, 0.0461, 0.7822], ["O", 0.2663, 0.6923, 0.7446], ["O", 0.8042, 0.9133, 0.688], ["Al", 0.8707, 0.4952, 0.6567], ["O", 0.6234, 0.4974, 0.6907], ["O", 0.869, 0.5052, 0.7559], ["O", 0.4596, 0.4586, 0.9583], ["O", 0.642, 0.8187, 0.6399], ["O", 0.9648, 0.8157, 0.7133], ["O", 0.5037, 0.5067, 0.6427], ["Sm", 0.9174, 0.5802, 0.8073], ["Al", 0.3009, 0.3778, 0.8282], ["Sm", 0.4178, 0.6661, 0.8788], ["O", 0.7257, 0.3425, 0.6413], ["O", 0.6119, 0.0458, 0.8028], ["O", 0.7444, 0.6192, 0.809], ["O", 0.9375, 0.6556, 0.883], ["O", 0.2095, 0.9478, 0.8914], ["O", 0.3596, 0.2207, 0.6439], ["Al", 0.593, 0.9081, 0.9363], ["O", 0.8116, 0.3446, 0.8021], ["Al", 0.4882, 0.36, 0.669], ["O", 0.5538, 0.0182, 0.9576], ["Sm", 0.6007, 0.6474, 0.7821], ["Sm", 0.1711, 0.1304, 0.8852], ["Al", 0.9996, 0.1603, 0.9507], ["Sm", 0.8078, 0.3979, 0.8786], ["Al", 0.6474, 0.2277, 0.8234], ["O", 0.0466, 0.5216, 0.9588], ["O", 0.5399, 0.2287, 0.6841], ["O", 0.8877, 0.4626, 0.693], ["O", 0.0267, 0.5057, 0.6411], ["Al", 0.1622, 0.8744, 0.8051], ["O", 0.2112, 0.1813, 0.7476], ["O", 0.0239, 0.1462, 0.915], ["Al", 0.8687, 0.3313, 0.7667], ["O", 0.5975, 0.1899, 0.9091], ["O", 0.7215, 0.875, 0.7971], ["O", 0.3315, 0.2983, 0.911], ["Al", 0.6607, 0.0763, 0.7264], ["O", 0.5206, 0.4215, 0.7416], ["O", 0.9378, 0.9798, 0.6387], ["O", 0.8981, 0.1931, 0.7814], ["O", 0.0509, 0.7692, 0.7779], ["Al", 0.6587, 0.1794, 0.6624], ["O", 0.9774, 0.1502, 0.8626]]}, "structure_after_r2scan": {"lattice_angstrom": [[9.567, 5.524, 0.0], [-9.567, 5.524, 0.0], [0.0, 0.0, 46.498]], "sites_fractional": [["Ga", 0.0048, 0.5006, 0.6006], ["Ga", 0.1666, 0.8393, 0.6043], ["Ga", 0.9927, 0.9983, 0.6013], ["Ga", 0.1671, 0.331, 0.6043], ["Ga", 0.3333, 0.6671, 0.6017], ["Ga", 0.3376, 0.1734, 0.6052], ["Ga", 0.4995, 0.4971, 0.6027], ["Ga", 0.6632, 0.8309, 0.5997], ["Ga", 0.5003, 0.0047, 0.605], ["Ga", 0.6729, 0.3334, 0.6018], ["Ga", 0.8348, 0.6618, 0.6027], ["Ga", 0.8269, 0.1634, 0.6031], ["N", 0.1693, 0.672, 0.5895], ["N", 0.3344, 0.0052, 0.5903], ["N", 0.1661, 0.1656, 0.5906], ["N", 0.3319, 0.4977, 0.5892], ["N", 0.4965, 0.8357, 0.5894], ["N", 0.5059, 0.3353, 0.5896], ["N", 0.6679, 0.6641, 0.5893], ["N", 0.8275, 0.9999, 0.5875], ["N", 0.6649, 0.1656, 0.5885], ["N", 0.8375, 0.4991, 0.5881], ["N", 0.9972, 0.8324, 0.5893], ["N", 0.9993, 0.3289, 0.5901], ["Ga", 0.1674, 0.6685, 0.5474], ["Ga", 0.3339, 0.0011, 0.5484], ["Ga", 0.1673, 0.167, 0.5481], ["Ga", 0.3329, 0.4992, 0.5474], ["Ga", 0.499, 0.8346, 0.5473], ["Ga", 0.5006, 0.3332, 0.5476], ["Ga", 0.6672, 0.6658, 0.5473], ["Ga", 0.8328, 0.0006, 0.5465], ["Ga", 0.6661, 0.166, 0.5472], ["Ga", 0.8335, 0.4998, 0.5467], ["Ga", 0.9999, 0.833, 0.5476], ["Ga", 0.9998, 0.3318, 0.5477], ["N", 0.0, 0.5, 0.5338], ["N", 0.1667, 0.8333, 0.5338], ["N", 0.0, 0.0, 0.5338], ["N", 0.1667, 0.3333, 0.5338], ["N", 0.3333, 0.6667, 0.5338], ["N", 0.3333, 0.1667, 0.5338], ["N", 0.5, 0.5, 0.5338], ["N", 0.6667, 0.8333, 0.5338], ["N", 0.5, 0.0, 0.5338], ["N", 0.6667, 0.3333, 0.5338], ["N", 0.8333, 0.6667, 0.5338], ["N", 0.8333, 0.1667, 0.5338], ["Ga", 0.0, 0.5, 0.4917], ["Ga", 0.1667, 0.8333, 0.4917], ["Ga", 0.0, 0.0, 0.4917], ["Ga", 0.1667, 0.3333, 0.4917], ["Ga", 0.3333, 0.6667, 0.4917], ["Ga", 0.3333, 0.1667, 0.4917], ["Ga", 0.5, 0.5, 0.4917], ["Ga", 0.6667, 0.8333, 0.4917], ["Ga", 0.5, 0.0, 0.4917], ["Ga", 0.6667, 0.3333, 0.4917], ["Ga", 0.8333, 0.6667, 0.4917], ["Ga", 0.8333, 0.1667, 0.4917], ["N", 0.1667, 0.6667, 0.4779], ["N", 0.3333, 1.0, 0.4779], ["N", 0.1667, 0.1667, 0.4779], ["N", 0.3333, 0.5, 0.4779], ["N", 0.5, 0.8333, 0.4779], ["N", 0.5, 0.3333, 0.4779], ["N", 0.6667, 0.6667, 0.4779], ["N", 0.8333, 1.0, 0.4779], ["N", 0.6667, 0.1667, 0.4779], ["N", 0.8333, 0.5, 0.4779], ["N", 0.0, 0.8333, 0.4779], ["N", 1.0, 0.3333, 0.4779], ["Ga", 0.1667, 0.6667, 0.4358], ["Ga", 0.3333, 1.0, 0.4358], ["Ga", 0.1667, 0.1667, 0.4358], ["Ga", 0.3333, 0.5, 0.4358], ["Ga", 0.5, 0.8333, 0.4358], ["Ga", 0.5, 0.3333, 0.4358], ["Ga", 0.6667, 0.6667, 0.4358], ["Ga", 0.8333, 1.0, 0.4358], ["Ga", 0.6667, 0.1667, 0.4358], ["Ga", 0.8333, 0.5, 0.4358], ["Ga", 0.0, 0.8333, 0.4358], ["Ga", 1.0, 0.3333, 0.4358], ["N", 0.0, 0.5, 0.4221], ["N", 0.1667, 0.8333, 0.4221], ["N", 0.0, 0.0, 0.4221], ["N", 0.1667, 0.3333, 0.4221], ["N", 0.3333, 0.6667, 0.4221], ["N", 0.3333, 0.1667, 0.4221], ["N", 0.5, 0.5, 0.4221], ["N", 0.6667, 0.8333, 0.4221], ["N", 0.5, 0.0, 0.4221], ["N", 0.6667, 0.3333, 0.4221], ["N", 0.8333, 0.6667, 0.4221], ["N", 0.8333, 0.1667, 0.4221], ["Ga", 0.0, 0.5, 0.38], ["Ga", 0.1667, 0.8333, 0.38], ["Ga", 0.0, 0.0, 0.38], ["Ga", 0.1667, 0.3333, 0.38], ["Ga", 0.3333, 0.6667, 0.38], ["Ga", 0.3333, 0.1667, 0.38], ["Ga", 0.5, 0.5, 0.38], ["Ga", 0.6667, 0.8333, 0.38], ["Ga", 0.5, 0.0, 0.38], ["Ga", 0.6667, 0.3333, 0.38], ["Ga", 0.8333, 0.6667, 0.38], ["Ga", 0.8333, 0.1667, 0.38], ["N", 0.1667, 0.6667, 0.3662], ["N", 0.3333, 1.0, 0.3662], ["N", 0.1667, 0.1667, 0.3662], ["N", 0.3333, 0.5, 0.3662], ["N", 0.5, 0.8333, 0.3662], ["N", 0.5, 0.3333, 0.3662], ["N", 0.6667, 0.6667, 0.3662], ["N", 0.8333, 1.0, 0.3662], ["N", 0.6667, 0.1667, 0.3662], ["N", 0.8333, 0.5, 0.3662], ["N", 0.0, 0.8333, 0.3662], ["N", 1.0, 0.3333, 0.3662], ["H", 0.3333, 1.0, 0.3443], ["H", 0.1667, 0.1667, 0.3443], ["H", 0.3333, 0.5, 0.3443], ["H", 0.5, 0.8333, 0.3443], ["H", 0.6667, 0.6667, 0.3443], ["H", 0.6667, 0.1667, 0.3443], ["H", 0.8333, 0.5, 0.3443], ["H", 0.0, 0.8333, 0.3443], ["H", 1.0, 0.3333, 0.3443], ["Ga", 0.0098, 0.5005, 0.9997], ["Ga", 0.1588, 0.8284, 0.0009], ["Ga", 0.999, 0.997, 0.0029], ["Ga", 0.1693, 0.3331, 0.0024], ["Ga", 0.3333, 0.677, 0.0001], ["Ga", 0.3367, 0.1604, 0.9976], ["Ga", 0.4936, 0.4967, 0.9982], ["Ga", 0.6642, 0.8326, 0.0011], ["Ga", 0.5069, 0.0031, 0.9987], ["Ga", 0.6755, 0.3343, 0.9988], ["Ga", 0.8306, 0.6693, 0.0028], ["Ga", 0.8322, 0.1666, 0.0022], ["N", 0.166, 0.6673, 0.0154], ["N", 0.335, 0.9943, 0.013], ["N", 0.1713, 0.1645, 0.0137], ["N", 0.3325, 0.5054, 0.0132], ["N", 0.5029, 0.8372, 0.0142], ["N", 0.504, 0.3332, 0.012], ["N", 0.6585, 0.6628, 0.014], ["N", 0.8311, 0.9986, 0.0151], ["N", 0.6676, 0.168, 0.0145], ["N", 0.8399, 0.5032, 0.0128], ["N", 0.9972, 0.8334, 0.0162], ["N", 0.0016, 0.3323, 0.0148], ["Ga", 0.1665, 0.6668, 0.0562], ["Ga", 0.3339, 0.9992, 0.055], ["Ga", 0.1682, 0.1662, 0.0558], ["Ga", 0.334, 0.5017, 0.0554], ["Ga", 0.5002, 0.8343, 0.0558], ["Ga", 0.5006, 0.3332, 0.0545], ["Ga", 0.6646, 0.6658, 0.0558], ["Ga", 0.8326, 0.9996, 0.0565], ["Ga", 0.6659, 0.1666, 0.056], ["Ga", 0.8345, 0.4999, 0.0553], ["Ga", 0.0002, 0.8334, 0.057], ["Ga", 0.0003, 0.3338, 0.0563], ["N", 0.0, 0.5, 0.0696], ["N", 0.1667, 0.8333, 0.0696], ["N", 0.0, 0.0, 0.0696], ["N", 0.1667, 0.3333, 0.0696], ["N", 0.3333, 0.6667, 0.0696], ["N", 0.3333, 0.1667, 0.0696], ["N", 0.5, 0.5, 0.0696], ["N", 0.6667, 0.8333, 0.0696], ["N", 0.5, 0.0, 0.0696], ["N", 0.6667, 0.3333, 0.0696], ["N", 0.8333, 0.6667, 0.0696], ["N", 0.8333, 0.1667, 0.0696], ["Ga", 0.0, 0.5, 0.1117], ["Ga", 0.1667, 0.8333, 0.1117], ["Ga", 0.0, 0.0, 0.1117], ["Ga", 0.1667, 0.3333, 0.1117], ["Ga", 0.3333, 0.6667, 0.1117], ["Ga", 0.3333, 0.1667, 0.1117], ["Ga", 0.5, 0.5, 0.1117], ["Ga", 0.6667, 0.8333, 0.1117], ["Ga", 0.5, 0.0, 0.1117], ["Ga", 0.6667, 0.3333, 0.1117], ["Ga", 0.8333, 0.6667, 0.1117], ["Ga", 0.8333, 0.1667, 0.1117], ["N", 0.1667, 0.6667, 0.1255], ["N", 0.3333, 1.0, 0.1255], ["N", 0.1667, 0.1667, 0.1255], ["N", 0.3333, 0.5, 0.1255], ["N", 0.5, 0.8333, 0.1255], ["N", 0.5, 0.3333, 0.1255], ["N", 0.6667, 0.6667, 0.1255], ["N", 0.8333, 1.0, 0.1255], ["N", 0.6667, 0.1667, 0.1255], ["N", 0.8333, 0.5, 0.1255], ["N", 0.0, 0.8333, 0.1255], ["N", 1.0, 0.3333, 0.1255], ["Ga", 0.1667, 0.6667, 0.1676], ["Ga", 0.3333, 1.0, 0.1676], ["Ga", 0.1667, 0.1667, 0.1676], ["Ga", 0.3333, 0.5, 0.1676], ["Ga", 0.5, 0.8333, 0.1676], ["Ga", 0.5, 0.3333, 0.1676], ["Ga", 0.6667, 0.6667, 0.1676], ["Ga", 0.8333, 1.0, 0.1676], ["Ga", 0.6667, 0.1667, 0.1676], ["Ga", 0.8333, 0.5, 0.1676], ["Ga", 0.0, 0.8333, 0.1676], ["Ga", 1.0, 0.3333, 0.1676], ["N", 0.0, 0.5, 0.1813], ["N", 0.1667, 0.8333, 0.1813], ["N", 0.0, 0.0, 0.1813], ["N", 0.1667, 0.3333, 0.1813], ["N", 0.3333, 0.6667, 0.1813], ["N", 0.3333, 0.1667, 0.1813], ["N", 0.5, 0.5, 0.1813], ["N", 0.6667, 0.8333, 0.1813], ["N", 0.5, 0.0, 0.1813], ["N", 0.6667, 0.3333, 0.1813], ["N", 0.8333, 0.6667, 0.1813], ["N", 0.8333, 0.1667, 0.1813], ["Ga", 0.0, 0.5, 0.2234], ["Ga", 0.1667, 0.8333, 0.2234], ["Ga", 0.0, 0.0, 0.2234], ["Ga", 0.1667, 0.3333, 0.2234], ["Ga", 0.3333, 0.6667, 0.2234], ["Ga", 0.3333, 0.1667, 0.2234], ["Ga", 0.5, 0.5, 0.2234], ["Ga", 0.6667, 0.8333, 0.2234], ["Ga", 0.5, 0.0, 0.2234], ["Ga", 0.6667, 0.3333, 0.2234], ["Ga", 0.8333, 0.6667, 0.2234], ["Ga", 0.8333, 0.1667, 0.2234], ["N", 0.1667, 0.6667, 0.2372], ["N", 0.3333, 1.0, 0.2372], ["N", 0.1667, 0.1667, 0.2372], ["N", 0.3333, 0.5, 0.2372], ["N", 0.5, 0.8333, 0.2372], ["N", 0.5, 0.3333, 0.2372], ["N", 0.6667, 0.6667, 0.2372], ["N", 0.8333, 1.0, 0.2372], ["N", 0.6667, 0.1667, 0.2372], ["N", 0.8333, 0.5, 0.2372], ["N", 0.0, 0.8333, 0.2372], ["N", 1.0, 0.3333, 0.2372], ["H", 0.3333, 1.0, 0.2591], ["H", 0.1667, 0.1667, 0.2591], ["H", 0.3333, 0.5, 0.2591], ["H", 0.5, 0.8333, 0.2591], ["H", 0.6667, 0.6667, 0.2591], ["H", 0.6667, 0.1667, 0.2591], ["H", 0.8333, 0.5, 0.2591], ["H", 0.0, 0.8333, 0.2591], ["H", 1.0, 0.3333, 0.2591], ["Sm", 0.3239, 0.028, 0.673], ["O", 0.2791, 0.5253, 0.9203], ["Al", 0.1355, 0.1388, 0.7834], ["O", 0.7499, 0.9925, 0.7387], ["Sm", 0.5221, 0.3243, 0.9326], ["Al", 0.5345, 0.5621, 0.715], ["O", 0.7545, 0.191, 0.6954], ["O", 0.7804, 0.1236, 0.6421], ["O", 0.2062, 0.0565, 0.8055], ["O", 0.51, 0.6765, 0.6914], ["O", 0.4595, 0.1104, 0.8448], ["O", 0.1464, 0.6947, 0.9151], ["O", 0.9824, 0.4766, 0.8479], ["Sm", 0.9872, 0.0287, 0.7231], ["O", 0.7064, 0.2255, 0.7475], ["O", 0.1478, 0.592, 0.8028], ["Al", 0.8844, 0.1535, 0.896], ["O", 0.3333, 0.4908, 0.7359], ["O", 0.4493, 0.7409, 0.794], ["Al", 0.3345, 0.3326, 0.733], ["O", 0.5504, 0.848, 0.851], ["Al", 0.7277, 0.1996, 0.9371], ["O", 0.7345, 0.1944, 0.8529], ["Al", 0.8192, 0.0197, 0.7752], ["O", 0.1337, 0.0647, 0.6822], ["Al", 0.7683, 0.6631, 0.8917], ["O", 0.5068, 0.0416, 0.6438], ["O", 0.1626, 0.8683, 0.6426], ["Sm", 0.9349, 0.6118, 0.9378], ["O", 0.7203, 0.038, 0.914], ["O", 0.8483, 0.1742, 0.9626], ["O", 0.8195, 0.8124, 0.9115], ["Sm", 0.9492, 0.2686, 0.8279], ["O", 0.1541, 0.3038, 0.9627], ["O", 0.7152, 0.5066, 0.912], ["O", 0.6551, 0.3901, 0.8418], ["O", 0.8203, 0.6942, 0.9642], ["O", 0.2523, 0.721, 0.8638], ["O", 0.489, 0.2072, 0.7954], ["O", 0.027, 0.2301, 0.6952], ["O", 0.3355, 0.6419, 0.6423], ["O", 0.6462, 0.7119, 0.7355], ["O", 0.2406, 0.8566, 0.7063], ["Al", 0.3744, 0.8562, 0.7247], ["Al", 0.6109, 0.5206, 0.8374], ["O", 0.9631, 0.9941, 0.9635], ["O", 0.1587, 0.2827, 0.8033], ["Al", 0.9487, 0.3376, 0.7025], ["O", 0.1488, 0.5076, 0.6933], ["O", 0.8543, 0.6324, 0.6417], ["Al", 0.8225, 0.8376, 0.9476], ["O", 0.3569, 0.134, 0.9596], ["Sm", 0.6844, 0.3885, 0.7231], ["Al", 0.2048, 0.6094, 0.9389], ["Al", 0.1737, 0.5078, 0.6569], ["O", 0.3342, 0.7301, 0.9625], ["Al", 0.5772, 0.8858, 0.8149], ["Sm", 0.3041, 0.9253, 0.9362], ["O", 0.6677, 0.8365, 0.9599], ["Al", 0.5007, 0.6619, 0.6549], ["O", 0.3126, 0.8899, 0.7924], ["Al", 0.123, 0.7693, 0.8768], ["O", 0.4571, 0.836, 0.9112], ["O", 0.3059, 0.2515, 0.8474], ["O", 0.9715, 0.0094, 0.7715], ["O", 0.3355, 0.329, 0.6933], ["Al", 0.1677, 0.2365, 0.6746], ["Al", 0.2958, 0.3957, 0.938], ["Sm", 0.0329, 0.6937, 0.7363], ["Al", 0.6484, 0.8373, 0.7117], ["O", 0.1671, 0.3473, 0.6451], ["O", 0.2415, 0.4809, 0.8485], ["Al", 0.1611, 0.5813, 0.8408], ["O", 0.5369, 0.9121, 0.7061], ["O", 0.8752, 0.3001, 0.9108], ["Al", 0.3676, 0.1674, 0.8247], ["Al", 0.194, 0.5158, 0.73], ["O", 0.7117, 0.3325, 0.9598], ["Al", 0.7876, 0.9767, 0.6543], ["O", 0.6199, 0.6117, 0.8692], ["O", 0.4615, 0.4839, 0.8167], ["O", 0.0131, 0.4011, 0.7391], ["O", 0.0843, 0.7876, 0.8378], ["O", 0.4734, 0.006, 0.7461], ["Sm", 0.9678, 0.8351, 0.6678], ["Al", 0.2901, 0.7216, 0.785], ["Sm", 0.5375, 0.0177, 0.8762], ["O", 0.1163, 0.8139, 0.9629], ["Al", 0.4692, 0.0484, 0.7822], ["O", 0.2646, 0.6933, 0.7455], ["O", 0.7953, 0.9145, 0.6879], ["Al", 0.8683, 0.4925, 0.656], ["O", 0.6155, 0.5009, 0.69], ["O", 0.8565, 0.4995, 0.7579], ["O", 0.4499, 0.461, 0.9596], ["O", 0.6402, 0.8186, 0.6397], ["O", 0.9542, 0.8125, 0.7144], ["O", 0.4988, 0.5081, 0.6424], ["Sm", 0.9043, 0.5809, 0.8094], ["Al", 0.29, 0.3801, 0.8282], ["Sm", 0.419, 0.6583, 0.8796], ["O", 0.7254, 0.3401, 0.6408], ["O", 0.599, 0.049, 0.8039], ["O", 0.7345, 0.6303, 0.8117], ["O", 0.9309, 0.6628, 0.8844], ["O", 0.2086, 0.9451, 0.8924], ["O", 0.3564, 0.2236, 0.6434], ["Al", 0.589, 0.9079, 0.9374], ["O", 0.8006, 0.3405, 0.8032], ["Al", 0.4828, 0.3618, 0.6685], ["O", 0.5528, 0.0206, 0.9588], ["Sm", 0.5911, 0.6498, 0.782], ["Sm", 0.158, 0.1232, 0.8847], ["Al", 0.9938, 0.1604, 0.9515], ["Sm", 0.7962, 0.3984, 0.8795], ["Al", 0.6364, 0.2269, 0.8237], ["O", 0.0496, 0.5151, 0.9606], ["O", 0.5389, 0.2328, 0.6831], ["O", 0.8872, 0.467, 0.6924], ["O", 0.025, 0.5051, 0.6409], ["Al", 0.1539, 0.8771, 0.806], ["O", 0.2087, 0.1814, 0.7481], ["O", 0.0152, 0.1471, 0.9159], ["Al", 0.8576, 0.3306, 0.7675], ["O", 0.5949, 0.1916, 0.9104], ["O", 0.7162, 0.8832, 0.7977], ["O", 0.3196, 0.2951, 0.9119], ["Al", 0.6518, 0.0759, 0.7269], ["O", 0.514, 0.4258, 0.7416], ["O", 0.936, 0.9824, 0.6388], ["O", 0.8936, 0.1972, 0.7808], ["O", 0.0416, 0.7714, 0.7791], ["Al", 0.6572, 0.1799, 0.6624], ["O", 0.9631, 0.1446, 0.8636]]}, "definitions": "The barrier for holes is the channel's valence edge less the insulator's, and that for electrons is the insulator's conduction edge less the channel's. By our own rule, the glass's valence edge passes over one filled level for every 20 anions, which in oxides usually puts it 0.2 to 0.7 eV under the highest, and with nitrogen can put it further. Its conduction edge passes over up to as many empty levels that are spread over fewer than ten atoms.", "run_times": ["r²SCAN and HSE06 on the channel's crystal in our DFT code (4 atoms): 11 s on 16 vCPUs (Intel Xeon).", "melt, quench and vibrations of the glass with PET-MAD, 6 runs (115 atoms): 1,391 to 3,081 s each on 4 vCPUs (AMD EPYC, Intel Xeon).", "r²SCAN relaxation of the glass in our DFT code, 6 runs (115 atoms): 122 to 533 s each on 16 vCPUs (AMD EPYC, Intel Xeon).", "levels of the glass in our DFT code, once with HSE06 and twice with dielectric-dependent PBE0, 6 runs (115 atoms): 347 to 653 s each on 16 vCPUs (Intel Xeon).", "melt and quench of the insulator on the channel with PET-MAD, 10 runs (302 atoms): 640 to 1,738 s each on 16 vCPUs (AMD EPYC, Intel Xeon).", "r²SCAN relaxation of the stack in our DFT code, 10 runs (392 atoms): 414 to 1,351 s each on 16 vCPUs (Intel Xeon)."]}